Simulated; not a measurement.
{"material": "amorphous SiO₂/largely crystalline HfO₂ with an oxide layer of 75% Ge and 25% Ba", "family": "dipole layers between amorphous silica and largely crystalline hafnia", "design": {"dopant": "Ba", "codopant": "Ge", "share": 75}, "added_cations_1e14_per_cm2": {"Ba": 1.81, "Ge": 5.44}, "method": "Learned potentials made this structure. NEP89 quenched the two films, and PET-MAD relaxed them, and then, with every mass set to 25 u, melted the middle of the stack at 5000 K, held it at 3200 K for 4.5 ps, cooled it to 1400 K in 9 ps and then to 100 K, and relaxed it. r²SCAN at 500 eV (PAW, Γ point, dipole correction) then relaxed it for up to 12 steps, towards 0.12 eV/Å. Atoms tagged 0 stayed where the potentials put them, and those tagged 2 moved as one body. The undoped stacks' and crystalline oxides' values were calculated beforehand in the DFT code, with the same PAW files. A threshold shift is the vacuum step of a blank, which is the same stack with a layer of HfO₂, less this stack's.", "check_against_measurements": "This method missed its check: for six elements, differences between mean shifts were 0.32 V off, where 0.25 was allowed and predicting no change gives 0.44. That supports a large change's direction, and not its size. The other quantities are unchecked. No measured shift was compared for Ba. No measured shift was compared for Ge.", "limits": "There is no silicon channel, gate metal or fixed charge, and the layer was put at the interface by hand. The potentials have no explicit long-range electrostatics. PET-MAD's energies favour large dipoles more than r²SCAN's do, so it probably exaggerates differences between layers. The slab's free faces can set its gap. The melt's height is fixed by an assumed volume for each oxide, which the added thickness mostly repeats.", "note": "This is one small glass. Its step scatters from glass to glass by 0.6 to 1.2 V, depending on the layer, so only the mean of many is a prediction. A state's shares are as the DFT code divides it among the atoms, and another division would give other shares.", "zero_of_the_shifts": "The blank only adds HfO₂ to HfO₂, which should shift nothing, yet its vacuum step lies 0.26 ± 0.05 V from that of the stack with no layer, for an unknown cause. So the zero of these shifts is unsure by about that much, and those from the blank were mostly more negative than the measured ones.", "threshold_shift_of_all_cells_V": {"mean": -0.513, "standard_error": 0.077, "cells": 126, "mean_from_the_stack_with_no_layer": -0.243}, "r2SCAN": {"vacuum_step_hafnia_less_silica_eV": -0.075, "slab_gap_eV": 3.832, "highest_filled_state_shares": {"O": 0.95, "Si": 0.0, "Hf": 0.05, "Ge": 0.0, "Ba": 0.0}, "lowest_empty_state_shares": {"O": 0.62, "Si": 0.09, "Hf": 0.09, "Ge": 0.19, "Ba": 0.01}, "threshold_shift_V": -1.32, "largest_force_left_eV_per_angstrom": 0.109, "dopants": {"Ba": {"effective_coordination_number": 6.52, "oxygen_bond_angstrom": 2.674, "share_of_its_oxygens_on_Si": 0.29, "share_of_its_oxygens_on_Hf": 0.71}, "Ge": {"effective_coordination_number": 4.19, "oxygen_bond_angstrom": 1.782, "share_of_its_oxygens_on_Si": 0.29, "share_of_its_oxygens_on_Hf": 0.71}}, "Si_O_Si_bridges": 41, "oxygens_on_one_Si": 14, "O_O_bonds": 0}, "structure_from_the_learned_potentials": {"cell_angstrom": [10.5, 10.5, 29.0], "elements": "O O Si O Si O O O O O Si Si O O O O O O O Si O O Si O O O O O Si O O O O Si O Si O Si O O Si O O O Si O O O Si O Si Si Si Si Si O O O O O O O O O Si Si Si Si O Si O Si O O O Hf O O O O O O O Hf Hf O O O O O Hf Hf O O O O O O Hf Hf O O Hf O Hf O O Hf Hf O Hf Hf O O Hf O Hf O O Hf O O O O O O Hf O Hf O O Hf O O O Hf O Hf Hf O O Hf Hf O O O O O O O Ge O O Ge Ge Ge Ge O O O O Ba O Ge Ba O", "tags": "1110110010000111110001001100101010111010100110110100000000110000011111112122121211122221112122111121111112211221122212222121222211221112112221121111111111111111111111", "positions_angstrom": [[4.199, 2.035, 15.433], [10.202, 4.575, 9.345], [1.5, 0.698, 9.273], [2.556, 7.418, 8.595], [3.146, 1.104, 14.697], [9.215, 1.818, 13.383], [2.048, 0.667, 7.768], [3.734, 3.728, 5.834], [1.387, 9.617, 9.769], [0.396, 8.59, 7.55], [4.088, 7.032, 8.244], [5.14, 9.681, 6.715], [4.251, 5.845, 7.157], [2.993, 1.295, 13.058], [4.66, 0.04, 11.543], [9.716, 0.773, 15.809], [0.168, 7.207, 9.764], [0.465, 5.237, 11.702], [7.866, 5.01, 7.445], [4.957, 4.532, 6.518], [5.914, 10.472, 7.917], [8.322, 10.49, 9.02], [1.022, 4.642, 8.408], [4.654, 8.32, 7.454], [8.901, 2.043, 10.687], [6.478, 9.234, 10.238], [7.579, 8.41, 7.746], [7.849, 2.363, 8.184], [9.192, 2.035, 14.996], [9.134, 9.117, 5.673], [7.649, 2.247, 15.526], [1.551, 3.405, 7.496], [7.036, 4.175, 9.814], [1.189, 8.236, 8.898], [7.084, 0.874, 12.012], [10.122, 5.801, 10.47], [6.602, 8.955, 12.803], [7.139, 3.821, 8.264], [3.332, 4.928, 11.762], [9.204, 5.132, 5.302], [3.098, 5.961, 10.461], [6.347, 9.361, 5.64], [3.873, 10.435, 6.042], [2.265, 5.03, 9.394], [6.238, 10.026, 11.661], [7.524, 7.031, 5.559], [6.036, 5.414, 11.866], [1.617, 1.102, 15.187], [2.306, 0.413, 6.184], [2.564, 1.317, 10.425], [7.704, 5.474, 5.896], [7.001, 9.549, 8.74], [0.225, 5.644, 5.69], [2.143, 3.384, 5.954], [7.676, 8.526, 6.12], [5.615, 3.677, 7.735], [6.231, 4.824, 5.49], [2.024, 1.841, 5.451], [4.5, 6.44, 9.703], [0.04, 1.382, 9.03], [0.423, 7.21, 5.234], [0.58, 5.734, 7.283], [1.295, 9.807, 5.518], [1.266, 4.502, 5.125], [0.193, 8.676, 5.958], [7.07, 8.646, 14.355], [7.398, 4.804, 11.234], [8.895, 1.484, 9.172], [8.566, 5.899, 10.994], [8.2, 2.052, 12.122], [7.668, 3.577, 12.299], [3.749, 1.41, 11.608], [9.095, 6.833, 22.04], [8.032, 10.479, 17.877], [7.345, 9.586, 23.814], [5.598, 8.297, 23.434], [4.016, 0.405, 20.217], [2.099, 4.314, 21.85], [3.24, 7.072, 13.915], [3.849, 1.903, 23.873], [8.609, 7.693, 18.708], [0.167, 5.701, 20.229], [10.42, 6.658, 16.364], [9.101, 3.055, 23.438], [0.347, 0.47, 22.34], [5.603, 4.305, 21.854], [0.351, 1.904, 23.867], [3.53, 5.56, 20.127], [9.689, 3.468, 15.678], [3.61, 3.246, 18.957], [9.096, 8.298, 23.433], [0.1, 6.875, 18.584], [3.842, 9.588, 23.808], [7.346, 7.146, 23.861], [7.054, 5.501, 17.378], [1.829, 7.85, 18.187], [5.767, 7.487, 18.988], [7.231, 0.033, 20.238], [7.347, 5.714, 22.334], [3.991, 3.359, 16.971], [8.653, 8.366, 14.583], [2.47, 10.346, 17.439], [5.364, 9.55, 19.761], [0.185, 8.389, 19.943], [1.777, 9.571, 19.479], [3.844, 7.148, 23.86], [3.847, 4.343, 23.806], [0.804, 4.543, 16.454], [9.154, 9.821, 19.492], [0.342, 9.589, 23.805], [3.845, 5.717, 22.334], [1.75, 5.884, 13.068], [4.186, 5.358, 16.877], [7.351, 1.901, 23.875], [3.848, 0.47, 22.346], [0.349, 4.344, 23.802], [4.583, 6.416, 15.126], [5.601, 9.556, 21.856], [2.098, 6.836, 22.036], [5.601, 3.052, 23.441], [2.1, 1.584, 22.052], [4.069, 7.878, 16.653], [5.597, 6.83, 22.044], [0.27, 0.381, 20.242], [2.094, 9.56, 21.85], [9.099, 4.309, 21.851], [2.1, 3.055, 23.436], [5.6, 1.58, 22.059], [7.944, 3.766, 17.061], [5.19, 10.244, 17.656], [9.098, 1.584, 22.054], [7.348, 0.467, 22.347], [7.583, 5.405, 20.1], [2.042, 3.131, 16.823], [6.02, 2.72, 17.316], [2.096, 8.3, 23.43], [3.617, 8.472, 19.668], [6.783, 0.711, 16.689], [0.346, 5.719, 22.328], [7.352, 4.342, 23.809], [9.091, 9.559, 21.854], [9.581, 3.995, 19.82], [3.546, 6.816, 18.462], [0.347, 7.148, 23.856], [3.723, 10.06, 14.939], [1.595, 4.86, 14.708], [9.662, 4.866, 17.948], [4.758, 4.578, 14.181], [4.729, 2.701, 11.691], [0.877, 3.203, 19.724], [4.828, 4.3, 12.481], [0.149, 9.973, 17.95], [8.327, 2.834, 18.731], [10.235, 7.792, 15.043], [2.31, 4.235, 19.707], [3.855, 9.602, 16.649], [7.241, 6.553, 18.794], [2.402, 7.136, 11.291], [6.262, 7.326, 14.797], [0.388, 7.276, 13.516], [6.665, 9.957, 15.201], [2.029, 9.199, 12.72], [0.862, 9.109, 15.316], [0.759, 0.028, 16.378], [5.933, 2.805, 19.869], [1.82, 5.388, 18.232]]}, "structure_after_r2SCAN": {"cell_angstrom": [10.5, 10.5, 29.0], "elements": "O O Si O Si O O O O O Si Si O O O O O O O Si O O Si O O O O O Si O O O O Si O Si O Si O O Si O O O Si O O O Si O Si Si Si Si Si O O O O O O O O O Si Si Si Si O Si O Si O O O Hf O O O O O O O Hf Hf O O O O O Hf Hf O O O O O O Hf Hf O O Hf O Hf O O Hf Hf O Hf Hf O O Hf O Hf O O Hf O O O O O O Hf O Hf O O Hf O O O Hf O Hf Hf O O Hf Hf O O O O O O O Ge O O Ge Ge Ge Ge O O O O Ba O Ge Ba O", "tags": "1110110010000111110001001100101010111010100110110100000000110000011111112122121211122221112122111121111112211221122212222121222211221112112221121111111111111111111111", "positions_angstrom": [[3.638, 2.094, 15.292], [10.161, 4.565, 9.286], [1.436, 0.719, 9.236], [2.556, 7.418, 8.595], [2.658, 1.113, 14.542], [8.88, 1.698, 13.364], [2.048, 0.667, 7.768], [3.734, 3.728, 5.834], [1.347, 9.638, 9.747], [0.396, 8.59, 7.55], [4.088, 7.032, 8.244], [5.14, 9.681, 6.715], [4.251, 5.845, 7.157], [2.684, 1.284, 12.902], [4.451, 0.098, 11.387], [9.281, 0.934, 15.868], [0.115, 7.207, 9.716], [0.385, 5.202, 11.614], [7.866, 5.01, 7.445], [4.957, 4.532, 6.518], [5.914, 10.472, 7.917], [8.304, 10.476, 9.052], [1.022, 4.642, 8.408], [4.654, 8.32, 7.454], [8.865, 2.01, 10.69], [6.361, 9.21, 10.175], [7.579, 8.41, 7.746], [7.849, 2.363, 8.184], [8.696, 2.064, 14.93], [9.134, 9.117, 5.673], [7.118, 2.232, 15.364], [1.551, 3.405, 7.496], [6.968, 4.177, 9.801], [1.189, 8.236, 8.898], [6.878, 0.878, 11.822], [10.044, 5.798, 10.404], [6.198, 8.969, 12.704], [7.139, 3.821, 8.264], [3.235, 4.992, 11.781], [9.204, 5.132, 5.302], [3.038, 6.003, 10.466], [6.347, 9.361, 5.64], [3.873, 10.435, 6.042], [2.245, 5.036, 9.395], [5.997, 10.044, 11.542], [7.524, 7.031, 5.559], [5.95, 5.409, 11.874], [1.117, 1.014, 14.928], [2.306, 0.413, 6.184], [2.436, 1.447, 10.326], [7.704, 5.474, 5.896], [7.001, 9.549, 8.74], [0.225, 5.644, 5.69], [2.143, 3.384, 5.954], [7.676, 8.526, 6.12], [5.615, 3.677, 7.735], [6.231, 4.824, 5.49], [2.024, 1.841, 5.451], [4.463, 6.446, 9.715], [-0.016, 1.385, 8.961], [0.423, 7.21, 5.234], [0.58, 5.734, 7.283], [1.295, 9.807, 5.518], [1.266, 4.502, 5.125], [0.193, 8.676, 5.958], [6.675, 8.703, 14.251], [7.31, 4.816, 11.221], [8.863, 1.478, 9.17], [8.489, 5.895, 10.942], [8.011, 2.015, 12.039], [7.554, 3.556, 12.244], [3.564, 1.468, 11.546], [8.323, 6.792, 21.83], [7.412, 10.552, 17.701], [6.574, 9.545, 23.603], [4.826, 8.256, 23.223], [3.227, 0.343, 20.002], [1.328, 4.272, 21.64], [3.004, 7.052, 13.892], [3.078, 1.862, 23.662], [7.905, 7.691, 18.476], [-0.581, 5.688, 20.021], [9.851, 6.642, 16.152], [8.33, 3.014, 23.228], [-0.425, 0.428, 22.129], [4.832, 4.264, 21.643], [-0.421, 1.862, 23.656], [2.806, 5.51, 19.96], [9.073, 3.58, 15.457], [2.898, 3.186, 18.817], [8.324, 8.257, 23.222], [-0.6, 6.887, 18.388], [3.071, 9.546, 23.597], [6.575, 7.105, 23.65], [6.326, 5.596, 17.059], [1.16, 7.813, 18.021], [5.075, 7.484, 18.812], [6.48, -0.001, 20.024], [6.575, 5.673, 22.123], [3.306, 3.36, 16.846], [8.273, 8.426, 14.32], [1.865, 10.357, 17.287], [4.635, 9.519, 19.584], [-0.522, 8.352, 19.783], [1.086, 9.532, 19.335], [3.073, 7.107, 23.649], [3.075, 4.302, 23.595], [0.19, 4.54, 16.308], [8.46, 9.791, 19.293], [-0.429, 9.548, 23.594], [3.074, 5.675, 22.123], [1.539, 5.885, 13.056], [3.538, 5.342, 16.812], [6.58, 1.86, 23.664], [3.076, 0.428, 22.135], [-0.423, 4.303, 23.591], [4.278, 6.421, 15.189], [4.829, 9.515, 21.645], [1.326, 6.795, 21.825], [4.83, 3.01, 23.23], [1.328, 1.542, 21.841], [3.478, 7.886, 16.561], [4.825, 6.789, 21.833], [-0.466, 0.362, 20.03], [1.323, 9.518, 21.639], [8.328, 4.267, 21.64], [1.328, 3.014, 23.226], [4.829, 1.539, 21.848], [7.271, 3.848, 16.815], [4.574, 10.272, 17.501], [8.326, 1.543, 21.844], [6.577, 0.426, 22.136], [6.845, 5.376, 19.833], [1.364, 3.065, 16.641], [5.367, 2.796, 17.109], [1.324, 8.259, 23.219], [2.911, 8.408, 19.553], [6.157, 0.776, 16.541], [-0.425, 5.677, 22.118], [6.58, 4.301, 23.598], [8.32, 9.518, 21.643], [8.837, 4.004, 19.6], [2.846, 6.784, 18.335], [-0.424, 7.107, 23.645], [3.288, 10.087, 14.819], [1.203, 4.899, 14.67], [8.938, 4.914, 17.734], [4.609, 4.618, 14.203], [4.565, 2.732, 11.743], [0.122, 3.189, 19.502], [4.708, 4.338, 12.508], [-0.477, 9.832, 17.758], [7.628, 2.865, 18.462], [9.807, 7.785, 14.842], [1.584, 4.178, 19.545], [3.258, 9.6, 16.514], [6.538, 6.558, 18.55], [2.292, 7.182, 11.235], [5.893, 7.414, 14.792], [0.11, 7.251, 13.381], [6.26, 10.03, 15.051], [1.752, 9.192, 12.669], [0.393, 9.109, 15.171], [0.242, 0.015, 16.252], [5.27, 2.761, 19.672], [1.122, 5.339, 18.079]]}, "run_times": ["melt and quench of 2 cells with the learned potential PET-MAD, 64 runs (166 atoms): 2,185 to 6,612 s each on 4 vCPUs (AMD EPYC, Intel Xeon).", "r²SCAN relaxation, 128 runs (166 atoms): 106 to 1,053 s each on 16 vCPUs (AMD EPYC, Intel Xeon).", "HSE06 single point, 4 runs (166 atoms): 388 to 528 s each on 16 vCPUs (AMD EPYC)."]}